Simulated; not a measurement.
{"material": "amorphous Si₀.₅Y₀.₅O₁.₅N₀.₁₇ on GaN", "family": "amorphous insulators on GaN and silicon carbide", "design": {"channel": "GaN", "host": "Si", "guest": "Y", "share": 0.5, "nitrogen": 0.1}, "what": "one cell of amorphous Si₀.₅Y₀.₅O₁.₅N₀.₁₇", "formula": "Y21N7O63Si21", "method": "Quenched from the melt with the learned potential PET-MAD, which also gave the vibrations, and relaxed with its cell in r²SCAN (our DFT code). The gap with vibrations is from one snapshot, so its difference from the gap at rest is noisy. A gap is at Γ. It passes over one filled level for every 20 anions, and up to as many empty ones that are spread over fewer than ten atoms. The optical permittivity is from r²SCAN in VASP.", "check_against_measurements": {"summary": "Barriers for holes were compared with 18 photoemission values from three groups, mostly of simple oxides on GaN. A change of insulator within one group's values was 0.63 eV off, against 1.03 eV for predicting no change, but among the metal oxides alone it was hardly better than predicting no change. Barriers for electrons failed the same check (1.6 eV off, no better than no change), and oxynitrides, the interface's own dipole and the other properties are unchecked.", "properties": {"barrier for holes": {"bar": "missed, with an error in a change of 0.63 eV, where 0.5 was allowed and predicting no change gives 1.03", "least_change_taken_as_resolved": "0.65 eV"}}, "failed": {"barrier for electrons": "an error in a change of 1.63 eV, against a bar of 0.50 and 1.60 for predicting no change"}}, "known_limit": "Against 12 measured cases on GaN and SiC, ten of this method's conduction edges were within about 0.8 eV, as often high as low. MgO's was about 3 eV too low, and that of an oxide of Al and Ti 1.5 eV too high. So a change in the barrier for electrons between insulators was no better than predicting none.", "caveats": ["By our own rule, a cell is partly crystallised if its cations' strongest Bragg peak is over half a perfect crystal's. Glassy ones have 0.15 to 0.4 of it, and some lie between.", "The hybrid's gaps of these glasses can miss those of real films by about 2 eV either way. Silica's is 9.9 eV against a measured 8.9 (Afanas'ev and Stesmans, 2000), and MgO's barriers on GaN are 2.3 eV for holes and 0.1 for electrons, against a measured 1.2 and 2.8 (Supardan and colleagues, 2019)."], "quench_ps": 14.1, "partly_crystallised": false, "density_g_cm3": 4.001, "optical_permittivity_zz": 3.244, "gap_ev": {"r2scan": 4.391, "hse06": 5.329, "dielectric_dependent_pbe0": 6.576, "dielectric_dependent_pbe0_with_vibrations": 6.338}, "cations": {"Si": {"anions_around": 4.0, "median_bond_angstrom": 1.639}, "Y": {"anions_around": 7.048, "median_bond_angstrom": 2.359}}, "largest_force_left_ev_angstrom": 0.04, "structure_from_learned_potential": {"lattice_angstrom": [[11.423, 0.0, 0.0], [0.0, 11.423, 0.0], [0.0, 0.0, 11.423]], "sites_fractional": [["O", 0.2493, 0.3691, 0.4424], ["Si", 0.5419, 0.0168, 0.3425], ["Si", 0.0233, 0.238, 0.0164], ["Si", 0.9976, 0.2833, 0.5193], ["Y", 0.6812, 0.7554, 0.7927], ["O", 0.8767, 0.2289, 0.5643], ["O", 0.8153, 0.0518, 0.7075], ["O", 0.1566, 0.5024, 0.8027], ["Y", 0.9215, 0.3747, 0.2952], ["N", 0.2724, 0.9953, 0.9624], ["O", 0.384, 0.3159, 0.265], ["Y", 0.8386, 0.5197, 0.591], ["Si", 0.8594, 0.3825, 0.8708], ["O", 0.0984, 0.8021, 0.5139], ["O", 0.5341, 0.9094, 0.0559], ["O", 0.5349, 0.292, 0.0991], ["O", 0.309, 0.7985, 0.1151], ["O", 0.6175, 0.5199, 0.2222], ["O", 0.3437, 0.3746, 0.6825], ["Si", 0.8298, 0.8242, 0.0024], ["Y", 0.2831, 0.3929, 0.8832], ["Y", 0.9815, 0.1327, 0.7293], ["Si", 0.8683, 0.705, 0.3335], ["Si", 0.2344, 0.4989, 0.3765], ["O", 0.034, 0.2345, 0.3895], ["O", 0.7564, 0.7405, 0.0911], ["Y", 0.1651, 0.4519, 0.6197], ["O", 0.4858, 0.693, 0.8359], ["O", 0.159, 0.2147, 0.9548], ["Si", 0.5252, 0.5929, 0.9292], ["O", 0.2106, 0.8479, 0.3144], ["Y", 0.3571, 0.1953, 0.4964], ["O", 0.051, 0.011, 0.8525], ["O", 0.6649, 0.5852, 0.9096], ["O", 0.6103, 0.6144, 0.4214], ["O", 0.8218, 0.5682, 0.296], ["Y", 0.6885, 0.2274, 0.4942], ["N", 0.0524, 0.3435, 0.1159], ["Y", 0.4312, 0.4909, 0.168], ["O", 0.3078, 0.9098, 0.544], ["Y", 0.7706, 0.5413, 0.0673], ["O", 0.732, 0.9084, 0.9371], ["Si", 0.129, 0.4726, 0.1258], ["Y", 0.5627, 0.2832, 0.8922], ["O", 0.3192, 0.1682, 0.1134], ["O", 0.5023, 0.3186, 0.5115], ["O", 0.1138, 0.988, 0.1655], ["N", 0.1312, 0.4718, 0.2749], ["Y", 0.3135, 0.9682, 0.2007], ["Si", 0.9729, 0.0121, 0.151], ["O", 0.5331, 0.9318, 0.8309], ["O", 0.8683, 0.745, 0.8913], ["O", 0.4688, 0.8949, 0.3149], ["O", 0.7416, 0.3383, 0.9386], ["O", 0.959, 0.276, 0.8882], ["Si", 0.5647, 0.6392, 0.5557], ["Y", 0.3855, 0.8222, 0.9507], ["O", 0.627, 0.1116, 0.9687], ["O", 0.9059, 0.5, 0.9356], ["O", 0.8034, 0.3814, 0.1566], ["O", 0.5778, 0.3457, 0.7172], ["O", 0.1397, 0.799, 0.9327], ["N", 0.5322, 0.076, 0.475], ["O", 0.4626, 0.4639, 0.925], ["Y", 0.0941, 0.9749, 0.4007], ["O", 0.4953, 0.6467, 0.0596], ["O", 0.9344, 0.8927, 0.0686], ["Si", 0.9825, 0.7504, 0.5699], ["Y", 0.7426, 0.2122, 0.1178], ["Si", 0.6881, 0.5234, 0.3445], ["N", 0.765, 0.1925, 0.3173], ["O", 0.092, 0.2712, 0.6257], ["O", 0.2494, 0.102, 0.357], ["O", 0.4826, 0.7538, 0.5518], ["O", 0.112, 0.0361, 0.5967], ["O", 0.988, 0.6467, 0.6701], ["Si", 0.7938, 0.9541, 0.6106], ["Y", 0.4912, 0.9432, 0.6194], ["Si", 0.2371, 0.987, 0.6406], ["Y", 0.6073, 0.7927, 0.2102], ["O", 0.783, 0.0193, 0.4826], ["O", 0.9851, 0.4261, 0.4999], ["O", 0.3469, 0.5704, 0.3208], ["O", 0.8492, 0.4072, 0.7344], ["N", 0.9361, 0.1368, 0.08], ["O", 0.2318, 0.9007, 0.7558], ["O", 0.3378, 0.0882, 0.658], ["O", 0.4825, 0.5325, 0.5995], ["O", 0.0853, 0.5937, 0.0629], ["O", 0.6753, 0.8827, 0.6414], ["Si", 0.4408, 0.2229, 0.1771], ["Si", 0.161, 0.9319, 0.8806], ["Si", 0.4777, 0.3937, 0.6302], ["Y", 0.1867, 0.2638, 0.2694], ["O", 0.6821, 0.6376, 0.6383], ["O", 0.7518, 0.779, 0.3267], ["O", 0.4868, 0.104, 0.2376], ["O", 0.6712, 0.9838, 0.2829], ["N", 0.9222, 0.996, 0.2895], ["O", 0.9009, 0.8592, 0.6132], ["Si", 0.6036, 0.9752, 0.9483], ["Si", 0.7957, 0.0482, 0.3397], ["O", 0.2033, 0.5839, 0.4886], ["O", 0.2628, 0.4492, 0.0706], ["Si", 0.2821, 0.1393, 0.9722], ["Y", 0.0348, 0.636, 0.8702], ["Y", 0.1192, 0.7754, 0.1427], ["Y", 0.2959, 0.7488, 0.447], ["O", 0.8998, 0.6786, 0.4735], ["O", 0.9829, 0.7314, 0.2632], ["O", 0.3753, 0.2188, 0.9007], ["O", 0.7338, 0.4224, 0.4348]]}, "structure_after_r2scan": {"lattice_angstrom": [[11.217, 0.012, 0.165], [0.012, 11.45, 0.182], [0.165, 0.182, 11.517]], "sites_fractional": [["O", 0.2407, 0.3675, 0.4418], ["Si", 0.5451, 0.0272, 0.3462], ["Si", 0.0289, 0.2373, 0.0171], ["Si", 0.987, 0.2829, 0.5219], ["Y", 0.6916, 0.7637, 0.7892], ["O", 0.8608, 0.2344, 0.5708], ["O", 0.8157, 0.04, 0.7115], ["O", 0.1605, 0.5023, 0.8023], ["Y", 0.9094, 0.3723, 0.2962], ["N", 0.2848, 0.9909, 0.9556], ["O", 0.377, 0.3167, 0.2549], ["Y", 0.8265, 0.5116, 0.5933], ["Si", 0.8684, 0.3829, 0.8734], ["O", 0.0906, 0.8009, 0.5212], ["O", 0.5387, 0.9069, 0.0668], ["O", 0.5356, 0.3017, 0.0889], ["O", 0.3188, 0.793, 0.1253], ["O", 0.6101, 0.5422, 0.2245], ["O", 0.3391, 0.3685, 0.6771], ["Si", 0.8337, 0.8257, 0.0083], ["Y", 0.287, 0.3889, 0.8791], ["Y", 0.9771, 0.1296, 0.737], ["Si", 0.8765, 0.7017, 0.3412], ["Si", 0.2249, 0.4979, 0.3765], ["O", 0.0269, 0.2327, 0.3952], ["O", 0.7546, 0.7436, 0.099], ["Y", 0.1535, 0.4494, 0.6234], ["O", 0.4949, 0.6973, 0.82], ["O", 0.1675, 0.2113, 0.9585], ["Si", 0.5261, 0.5862, 0.9056], ["O", 0.2112, 0.8505, 0.317], ["Y", 0.3469, 0.1973, 0.4936], ["O", 0.0585, 0.0097, 0.856], ["O", 0.6707, 0.5871, 0.9037], ["O", 0.6092, 0.6292, 0.4227], ["O", 0.8201, 0.5733, 0.2984], ["Y", 0.6764, 0.2334, 0.4956], ["N", 0.0519, 0.3417, 0.1153], ["Y", 0.4233, 0.4984, 0.1714], ["O", 0.2958, 0.9158, 0.5361], ["Y", 0.7699, 0.55, 0.0641], ["O", 0.7405, 0.9127, 0.9416], ["Si", 0.1278, 0.4721, 0.1227], ["Y", 0.5727, 0.2806, 0.8791], ["O", 0.3302, 0.1601, 0.1076], ["O", 0.4907, 0.3246, 0.4979], ["O", 0.1227, 0.9869, 0.1542], ["N", 0.1305, 0.4686, 0.2704], ["Y", 0.3219, 0.9654, 0.2004], ["Si", 0.9795, 0.0123, 0.1481], ["O", 0.5406, 0.9285, 0.8416], ["O", 0.8751, 0.7437, 0.9027], ["O", 0.4726, 0.9059, 0.3213], ["O", 0.7483, 0.3319, 0.9388], ["O", 0.9714, 0.279, 0.8882], ["Si", 0.5606, 0.6448, 0.5591], ["Y", 0.3968, 0.8119, 0.957], ["O", 0.6273, 0.1117, 0.9725], ["O", 0.9102, 0.4989, 0.9365], ["O", 0.791, 0.3885, 0.1588], ["O", 0.5832, 0.3289, 0.6929], ["O", 0.1529, 0.7962, 0.9368], ["N", 0.5297, 0.0806, 0.4782], ["O", 0.4716, 0.4577, 0.8834], ["Y", 0.0944, 0.975, 0.4045], ["O", 0.4752, 0.6275, 0.032], ["O", 0.9382, 0.8909, 0.075], ["Si", 0.9753, 0.7402, 0.5781], ["Y", 0.7384, 0.216, 0.1195], ["Si", 0.6811, 0.5336, 0.3449], ["N", 0.7709, 0.1984, 0.3204], ["O", 0.0822, 0.2685, 0.6259], ["O", 0.2486, 0.1022, 0.3545], ["O", 0.4707, 0.7547, 0.555], ["O", 0.0974, 0.0331, 0.5998], ["O", 0.985, 0.6342, 0.6756], ["Si", 0.7927, 0.951, 0.6113], ["Y", 0.4793, 0.942, 0.6212], ["Si", 0.2264, 0.986, 0.6384], ["Y", 0.6193, 0.8022, 0.2326], ["O", 0.8014, 0.0168, 0.4845], ["O", 0.9757, 0.4249, 0.4969], ["O", 0.3411, 0.5731, 0.3244], ["O", 0.8572, 0.4062, 0.7381], ["N", 0.9358, 0.1357, 0.0766], ["O", 0.2323, 0.8961, 0.7516], ["O", 0.3261, 0.088, 0.6554], ["O", 0.4844, 0.5299, 0.5989], ["O", 0.0797, 0.5953, 0.0652], ["O", 0.6647, 0.889, 0.6358], ["Si", 0.4426, 0.2274, 0.1697], ["Si", 0.1714, 0.9297, 0.8809], ["Si", 0.474, 0.3896, 0.6209], ["Y", 0.1799, 0.2632, 0.2698], ["O", 0.6789, 0.6433, 0.6386], ["O", 0.768, 0.7894, 0.336], ["O", 0.5012, 0.1168, 0.2378], ["O", 0.6793, 0.9905, 0.2913], ["N", 0.9313, 0.0001, 0.2881], ["O", 0.8841, 0.8391, 0.63], ["Si", 0.6076, 0.9747, 0.9559], ["Si", 0.8053, 0.0546, 0.3433], ["O", 0.1877, 0.5799, 0.4867], ["O", 0.264, 0.4538, 0.0616], ["Si", 0.2921, 0.1338, 0.9689], ["Y", 0.0425, 0.6365, 0.8726], ["Y", 0.1249, 0.7755, 0.144], ["Y", 0.2856, 0.7473, 0.4524], ["O", 0.8986, 0.67, 0.4807], ["O", 0.9974, 0.7256, 0.2751], ["O", 0.3852, 0.2156, 0.8935], ["O", 0.72, 0.4265, 0.4321]]}, "run_times": ["r²SCAN and HSE06 on the channel's crystal in our DFT code (4 atoms): 11 s on 16 vCPUs (Intel Xeon).", "melt, quench and vibrations of the glass with PET-MAD, 6 runs (112 atoms): 2,660 to 3,033 s each on 4 vCPUs (AMD EPYC).", "r²SCAN relaxation of the glass in our DFT code, 6 runs (112 atoms): 192 to 630 s each on 16 vCPUs (AMD EPYC, Intel Xeon).", "levels of the glass in our DFT code, once with HSE06 and twice with dielectric-dependent PBE0, 6 runs (112 atoms): 183 to 418 s each on 16 vCPUs (AMD EPYC, Intel Xeon).", "melt and quench of the insulator on the channel with PET-MAD, 10 runs (294 atoms): 1,154 to 3,158 s each on 16 vCPUs (AMD EPYC, Intel Xeon).", "r²SCAN relaxation of the stack in our DFT code, 10 runs (384 atoms): 391 to 942 s each on 16 vCPUs (AMD EPYC, Intel Xeon)."]}